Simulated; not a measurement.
{"formula": "Ni4IrZn3", "space_group": "Pmma", "property": "plasma frequency and Fermi velocity", "method": {"name": "r²SCAN", "program": "The DFT code and BoltzTraP2 26.3.1", "known_error": "In our tests on 28 metals, its plasma frequencies missed the measured ones by 13% in the median and were mostly too high, most of all in the magnets Fe and FeSn, at 1.7 and 2.6 times the measured."}, "notes": ["BoltzTraP2 interpolated the bands from 1254 irreducible k-points. The sums over the Fermi surface are at 300 K, without spin–orbit coupling. The plasma frequency is Drude's, unscreened. All electrons are taken to have one mean free path λ, which isn't calculated. Correlations that make electrons heavier are left out."], "values": {"plasma_frequency_eV": 2.45, "rms_fermi_velocity_1e5_m_per_s": 1.92, "resistivity_times_mean_free_path_1e-16_ohm_m2": 17.9, "lowest_plasma_frequency_eV": 1.76, "highest_plasma_frequency_eV": 3.29, "resistivity_times_mean_free_path_along_best_axis_1e-16_ohm_m2": 10.3, "resistivity_times_mean_free_path_along_worst_axis_1e-16_ohm_m2": 32.1}, "structure": {"cell": {"a": 8.379, "b": 5.204, "c": 4.356}, "sites": [["Ni", "4g", 0, 0.2496, 0], ["Ni", "4k", 0.25, 0.2479, 0.3549], ["Ir", "2c", 0, 0, 0.5], ["Zn", "2d", 0, 0.5, 0.5], ["Zn", "2e", 0.25, 0, 0.8621], ["Zn", "2f", 0.25, 0.5, 0.873]], "relaxed_in": "r²SCAN", "starting_structure": "a calculated one from the Alexandria database"}, "ground_state": {"method": "r²SCAN", "program": "dft", "energy_above_hull_meV_per_atom": 46, "magnetic_order": "none"}, "notes_on_the_results": {"notes": ["The plasma frequency is 3.29 eV along b, 2.03 along c and 1.76 along a, with a root mean square of 2.45. On their own k-mesh, these sums have 0.74 states per eV and atom at the Fermi level.", "The resistivity times λ is 10.3 × 10⁻¹⁶ Ω m² along b, 25.4 along c and 32.1 along a, with a harmonic mean of 17.9."]}, "run_times": {"this_property": ["r²SCAN single point with band energies, 8 runs (16 atoms, 240 k-points): from 15 s (bands at 80 k-points) to 73 s (bands at 320 k-points) on 16 vCPUs, summing to 5.8 min.", "BoltzTraP2, band interpolation and Boltzmann transport, 4 runs (16 atoms): from 4 s (11 bands, 80 irreducible k-points) to 10 s (12 bands, 1,254 irreducible k-points) on 4 vCPUs (AMD EPYC), summing to 24 s.", "Together these used 95 vCPU-minutes."]}}